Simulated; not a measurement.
{"formula": "Sc4Ti2Ga3N3", "space_group": "C2/c", "property": "orbital make-up of the electronic states", "method": {"name": "r²SCAN, with Löwdin's projections of the states", "program": "our DFT code", "known_error": "In our tests on 61 crystals, our DFT code and VASP agreed within 0.05 eV on a centre and 1 point on a share nine times in ten, but another choice of orbitals often changes a share by 10 to 60% of itself, and typically moves a centre by 0.1 eV, or by 0.3 for an early metal's d and 0.7 for a metal's p."}, "notes": ["Our DFT code projects the states on free atoms' orbitals, made orthogonal by Löwdin's method, and our own script averages over energy, so counts and shares are approximate.", "A shell's centre is the mean energy of the middle 80% of its filled states, over all its element's atoms, and its marks are the means around their 10% and 90% points. Its count includes its share of the bonds, so a formally empty shell has one too.", "What a shell has below the lowest energy that is counted, as in the 2s bands of N, O and F, is left out, so its count can be short.", "Energies are from the Fermi level, and states are counted down to −12 eV, or −17 for Ga 4s. A shell may have gaps between its marks, so its centre is a mean and needn't be a level. Weight in a distant band can pull a mark far out, and the centre too.", "Densities of states are of both spins, and are converged to about 5%, except beside narrow peaks and in dips. Those at the Fermi level are averaged over about 0.1 eV, so beside a steep edge they take in its tail.", "The rest of the states lies in shells that aren't named, such as most elements' outer s, or in no orbital, as between the atoms. Most metals' empty p shells aren't projected on, so their neighbours' counts and shares take in part of that weight.", "The d shell of Sc is wide enough to take in part of the neighbours' states, so its weight in the filled states and at the Fermi level can be too high."], "structure": {"cell": {"a": 9.481, "b": 5.481, "c": 13.915, "beta": 103.24}, "sites": [["Sc", "8f", 0.1142, 0.0797, 0.0923], ["Sc", "8f", 0.2172, 0.0856, 0.4078], ["Ti", "8f", 0.0589, 0.4147, 0.9223], ["Ga", "4e", 0, 0.867, 0.25], ["Ga", "8f", 0.1419, 0.4413, 0.2492], ["N", "4c", 0.25, 0.25, 0], ["N", "8f", 0.081, 0.2572, 0.5]], "relaxed_in": "r²SCAN", "starting_structure": "a calculated one from the Open Quantum Materials Database"}, "values": {"filled_shells": {"Sc 3d": {"electrons_per_atom": 1.7, "centre_eV": -2.5, "lower_mark_eV": -5.4, "upper_mark_eV": -0.3}, "Ti 3d": {"electrons_per_atom": 2.6, "centre_eV": -2.35, "lower_mark_eV": -5.2, "upper_mark_eV": -0.3}, "Ga 4s": {"electrons_per_atom": 1.2, "centre_eV": -6.06, "lower_mark_eV": -8.8, "upper_mark_eV": -2.8}, "Ga 4p": {"electrons_per_atom": 2.4, "centre_eV": -2.39, "lower_mark_eV": -6.7, "upper_mark_eV": -0.8}, "N 2p": {"electrons_per_atom": 4.2, "centre_eV": -4.56, "lower_mark_eV": -5.6, "upper_mark_eV": -3.7}}, "states_at_the_fermi_level_per_eV_per_atom": 0.47, "mean_states_per_eV_per_atom_in_ranges_from_the_fermi_level": {"−1.5 to 0 eV": 0.53, "−0.3 to 0 eV": 0.42, "0 to 0.3 eV": 0.39, "0 to 1.5 eV": 0.42}, "shares_at_the_fermi_level_percent": {"Sc 3d": 41, "Ti 3d": 35, "Ga 4p": 17, "N 2p": 3, "Ga 4s": 1, "the rest": 4}, "states_at_the_fermi_level_per_eV_per_atom_of_its_element": {"Sc 3d": 0.58, "Ti 3d": 0.98, "Ga 4s": 0.026, "Ga 4p": 0.31, "N 2p": 0.055}}, "ground_state": {"method": "r²SCAN", "program": "our DFT code", "energy_above_hull_meV_per_atom": 46, "magnetic_order": "none"}, "notes_on_the_results": {"notes": ["Within 1.5 eV of the Fermi level the density of states, per eV and atom and averaged over about 0.1 eV, is highest (0.95) at −1.10 eV. It stays above half of that from −1.43 to −0.88 eV. Within 1.5 eV of the Fermi level it is lowest (0.31) at +0.50 eV."]}, "run_times": {"this_property": ["Our DFT code, r²SCAN single point with density of states (24 atoms, 8×8×8 k-mesh, 14×14×14 k-mesh for the density of states): 3.0 min on 16 vCPUs (AMD EPYC)."]}}